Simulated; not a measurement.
{"formula": "FeRuP", "space_group": "Pnma", "property": "electric field gradients and quadrupole couplings", "method": {"name": "r²SCAN", "program": "dft", "known_error": "In our tests on 74 crystals, none a known magnet or with a U, 83 quadrupole couplings lay typically 10% from the measured ones, but small ones can be far off, and in four salts with nearly degenerate d orbitals Fe's Mössbauer splittings were mostly 1.6 to 3 times too large."}, "notes": ["The gradients are for atoms at rest. Vzz is the tensor's principal value of largest size. A coupling is the size of eQVzz/h, for the isotope's tabulated quadrupole moment Q (Stone, IAEA, INDC(NDS)-0833, 2021).", "The gradients are those of the magnetic state, whose order, uneven filling of the orbitals or slight distortion can give a site a gradient or an asymmetry that the structure's symmetry forbids. Where it makes a site's atoms differ, the largest is given. An NQR line leaves out the hyperfine field of that order, which would split it.", "The remaining notes are on the crystal's structure and ground state.", "r²SCAN puts the magnetic metals Cr, Fe and Co too low in energy beside many of their compounds, so one that has been made can seem unstable, most of all where that element is among its competing phases.", "r²SCAN can give a metal moments that are too large, or that the real one lacks, and can choose the wrong order."], "caution": "Some of these results are doubtful; see the notes after them.", "values": {"sites": {"Fe": {"Vzz_1e21_V_per_m2": 2.57, "asymmetry": 0.93}, "Ru": {"Vzz_1e21_V_per_m2": -4.42, "asymmetry": 0.86, "Vzz_axis": "at 21° to its shortest bond (to P)", "isotope": "101Ru", "quadrupole_coupling_size_MHz": 49.2, "highest_NQR_line_MHz": 13.3}, "P": {"Vzz_1e21_V_per_m2": -2.08, "asymmetry": 0.8}}}, "structure": {"cell": {"a": 5.712, "b": 3.748, "c": 6.612}, "sites": [["Fe", "4c", 0.1401, 0.25, 0.0683], ["Ru", "4c", 0.0173, 0.25, 0.6676], ["P", "4c", 0.2577, 0.25, 0.3846]], "relaxed_in": "r²SCAN", "starting_structure": "a calculated one from the Open Quantum Materials Database"}, "ground_state": {"method": "r²SCAN", "program": "dft", "energy_above_hull_meV_per_atom": 33, "magnetic_order": "antiferromagnetic"}, "notes_on_the_results": {"notes": ["By Löwdin's projections, Ru's d orbitals hold 7.48 electrons, and dxy + dx²−y² − (dxz + dyz)/2 − dz² is −0.05, with z along the axis of Vzz. These counts move charge from anions to cations, so they compare only between sites with like neighbours, and to about 0.03 electron. A positive imbalance makes Vzz more positive, but uneven p orbitals, which aren't counted, often outweigh it.", "At Fe and P, a coarser mesh of k-points may change the gradient by up to a quarter, or by 0.04 × 10²¹ V/m² where it is small.", "Where the asymmetry is near 1, Vzz's sign and axis say little.", "The remaining notes are on the crystal's structure and ground state.", "In its magnetic order, a distortion strains the crystal by up to 0.7% and shifts atoms by up to 0.01 Å, which is averaged out in the structure that is given."]}, "run_times": {"this_property": ["r²SCAN single point with electric field gradients, 2 runs (24 atoms, spin-polarised): 86 s (320 k-points) and 3.5 min (756 k-points) on 16 vCPUs (AMD EPYC).", "r²SCAN single point (24 atoms, 360 k-points, spin-polarised): 93 s on 16 vCPUs (AMD EPYC).", "Together these used 1.7 vCPU-hours."]}}